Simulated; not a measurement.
{"material": "amorphous In₇₄Si₂₀Ga₆ oxide", "family": "amorphous oxide semiconductors", "design": {"base": "In", "second": "Si", "second_percent": 20, "third": "Ga", "third_percent": 6, "fourth": null, "fourth_percent": 0}, "nominal_atomic_percent": {"Ga": 2.31, "In": 28.46, "O": 61.54, "Si": 7.69}, "method": "One cell of this glass, which learned potentials quenched from the melt and DFT then relaxed. One cell's values scatter about the glass's. Springs kept the hot anions from pairing. So fast a quench leaves more disorder than a real glass has, and the composition may really crystallise or unmix. VASP then calculated the cells in r²SCAN+rVV10 at one k-point, without spin. A cell counts as relaxed if no force is over 0.15 eV/Å. A learned potential proposes how the ions follow a strain or a field, and directions in which it slides are pinned. That can leave one cell's modulus a fifth too high. The moduli are Voigt's averages, an upper bound. Neighbours are counted within 1.32 times the cation's usual distance to its three nearest anions, and their means are over the cations. The mean bond length averages each kind of bond's median. The formation energy is from the elements' crystals and molecules, whose runs had their own cutoff and k-meshes, with no correction. The electrons' responses are plain r²SCAN's. The spectrum is of independent electrons on a finer mesh, with the empty bands raised by HSE06's shift. Tauc's line is fitted where α is 30,000 to 200,000 per cm, and no gap is given where it ends well below the cells' lowest transitions. The index is at 633 nm, from ε∞ in a finite field, with that spectrum's dispersion.", "check_against_measurements": {"summary": "Against measurements on dense films and bulk glasses of oxides and oxynitrides, this method's mean error, and its root-mean-square error in a change, were: density 1% low and 5% (45 cases); Young's modulus 18% low and 21% (29 cases); index 1% high and 3% (34 cases); dielectric constant κ 3% low and 37% (76 cases); Tauc gap 13% low and 23% (31 cases, and 1 with no value). Over amorphous materials of all sorts, they were 1% high and 2% for 50 bond lengths, and 1% high and 13% for 53 coordination numbers. No formation energy or thermal conductivity was compared.", "properties": {"density": {"bar": "met", "least_change_taken_as_resolved": "12%"}, "Young's modulus": {"bar": "missed, with an error in a change of 21% (23% among films), against a bar of 11% and 64% for predicting no change", "least_change_taken_as_resolved": "26%"}, "refractive index": {"bar": "missed, with an error in a change of 4.1% among films, against a bar of 3.5% and 19% for predicting no change", "least_change_taken_as_resolved": "7%"}, "dielectric constant κ": {"bar": "missed, with an error in a change of 37% (45% among films), against a bar of 15% and 90% for predicting no change", "least_change_taken_as_resolved": "57%"}, "mean bond length": {"bar": "missed, with an error in a change of 2.7% among films, against a bar of 2% and 22% for predicting no change", "least_change_taken_as_resolved": "4%"}, "mean coordination number": {"bar": "missed, with an error in a change of 13% (15% among films), against a bar of 10% and 69% for predicting no change", "least_change_taken_as_resolved": "17%"}}}, "atoms_in_the_cell": {"Ga": 3, "In": 29, "O": 62, "Si": 7}, "density_g_per_cm3": 6.052, "mean_coordination": 5.231, "mean_bond_length_angstrom": 2.06, "formation_energy_ev_per_atom": -2.047, "failures": ["It gave no elastic constants. They came out unstable, which this method's noise can cause."], "structure_from_the_learned_potential": {"cubic_cell_side_angstrom": 10.925, "positions_angstrom": {"Ga": [[6.574, 10.488, 5.991], [6.168, 2.196, 3.427], [3.679, 0.609, 6.83]], "In": [[8.929, 2.228, 5.353], [4.608, 6.514, 6.577], [0.165, 8.096, 3.62], [0.717, 0.267, 4.713], [3.46, 9.274, 4.756], [0.786, 3.211, 10.901], [5.711, 10.498, 1.351], [5.002, 5.134, 3.062], [2.051, 10.839, 1.769], [7.164, 1.101, 8.654], [0.609, 8.041, 6.779], [4.406, 5.982, 9.589], [8.679, 5.361, 5.871], [4.003, 3.007, 8.828], [7.511, 7.888, 7.889], [6.837, 7.304, 0.853], [9.7, 10.482, 7.306], [0.792, 4.982, 5.083], [9.508, 6.707, 10.096], [5.317, 3.342, 6.121], [0.887, 2.413, 7.605], [8.576, 10.115, 3.058], [1.264, 8.018, 10.392], [7.037, 3.951, 0.375], [3.713, 7.76, 1.622], [6.972, 7.563, 4.309], [9.23, 4.972, 2.708], [8.66, 9.851, 10.665], [5.141, 9.442, 9.289]], "O": [[6.701, 0.604, 2.84], [2.615, 2.317, 10.473], [9.019, 0.252, 9.114], [3.055, 5.818, 2.405], [6.157, 3.621, 2.248], [7.704, 7.97, 9.954], [7.451, 9.52, 4.752], [4.781, 5.056, 5.095], [5.756, 5.614, 0.152], [5.007, 8.028, 5.255], [6.569, 9.798, 7.733], [7.459, 9.226, 1.471], [2.013, 10.08, 10.721], [0.513, 10.066, 2.932], [4.008, 0.816, 1.179], [0.411, 1.773, 1.411], [7.98, 0.712, 6.546], [9.104, 0.356, 1.255], [4.972, 4.687, 7.861], [7.116, 6.633, 6.346], [2.136, 3.695, 4.364], [0.972, 0.718, 8.742], [9.094, 8.061, 3.267], [10.569, 9.617, 5.627], [9.552, 8.417, 7.877], [0.343, 5.783, 3.123], [0.55, 6.403, 9.029], [6.983, 2.836, 4.942], [9.838, 4.005, 4.594], [10.471, 3.289, 9.202], [5.091, 8.738, 0.337], [10.238, 8.414, 0.004], [10.47, 6.48, 5.794], [6.398, 10.91, 10.264], [3.548, 10.718, 8.601], [3.593, 9.545, 2.672], [4.46, 2.473, 4.204], [5.439, 1.855, 7.677], [2.217, 1.203, 3.494], [3.278, 3.152, 1.991], [1.448, 9.051, 8.477], [1.791, 7.891, 4.906], [9.655, 1.186, 3.572], [5.044, 2.927, 10.715], [10.687, 1.419, 6.221], [2.601, 4.659, 9.233], [0.864, 5.082, 0.73], [8.769, 3.553, 7.108], [2.325, 10.577, 5.972], [5.23, 7.506, 8.4], [2.957, 2.305, 7.128], [2.517, 6.562, 7.302], [0.977, 4.445, 7.157], [7.814, 3.021, 9.571], [5.621, 7.085, 2.606], [8.693, 5.401, 8.807], [4.878, 0.011, 5.576], [9.046, 3.08, 1.66], [8.432, 5.705, 0.862], [7.705, 5.628, 3.946], [3.079, 7.116, 10.64], [1.39, 7.576, 1.686]], "Si": [[3.813, 2.329, 0.675], [2.964, 2.63, 3.551], [9.787, 1.64, 1.951], [1.972, 10.461, 9.113], [1.657, 5.52, 8.209], [8.971, 3.82, 8.702], [1.488, 5.944, 1.932]]}}, "structure_relaxed_by_dft": {"cubic_cell_side_angstrom": 10.906, "positions_angstrom": {"Ga": [[6.572, 10.49, 5.967], [6.161, 2.184, 3.426], [3.669, 0.609, 6.802]], "In": [[8.918, 2.232, 5.336], [4.609, 6.516, 6.563], [0.158, 8.071, 3.656], [0.71, 0.268, 4.705], [3.456, 9.253, 4.74], [0.82, 3.224, 10.868], [5.709, 10.468, 1.36], [5.011, 5.126, 3.076], [2.036, 10.811, 1.767], [7.152, 1.105, 8.638], [0.604, 8.018, 6.789], [4.401, 5.961, 9.566], [8.651, 5.349, 5.86], [3.991, 2.986, 8.815], [7.498, 7.888, 7.869], [6.832, 7.289, 0.851], [9.711, 10.485, 7.306], [0.801, 5.0, 5.071], [9.49, 6.704, 10.071], [5.286, 3.336, 6.112], [0.882, 2.426, 7.587], [8.599, 10.081, 3.05], [1.268, 8.002, 10.387], [7.03, 3.943, 0.38], [3.717, 7.735, 1.617], [6.974, 7.557, 4.292], [9.211, 4.981, 2.702], [8.642, 9.843, 10.643], [5.134, 9.431, 9.277]], "O": [[6.704, 0.584, 2.856], [2.618, 2.263, 10.441], [9.009, 0.273, 9.108], [3.051, 5.789, 2.399], [6.135, 3.605, 2.236], [7.69, 7.963, 9.936], [7.479, 9.506, 4.756], [4.736, 5.05, 5.098], [5.753, 5.602, 0.147], [5.015, 8.027, 5.238], [6.546, 9.796, 7.713], [7.452, 9.204, 1.48], [2.01, 10.071, 10.701], [0.488, 10.031, 2.929], [4.013, 0.799, 1.193], [0.425, 1.785, 1.403], [7.979, 0.723, 6.539], [9.104, 0.355, 1.248], [4.954, 4.675, 7.867], [7.096, 6.627, 6.334], [2.09, 3.666, 4.341], [0.949, 0.706, 8.697], [9.072, 8.005, 3.262], [10.554, 9.59, 5.616], [9.537, 8.419, 7.874], [0.339, 5.79, 3.123], [0.535, 6.403, 9.004], [6.964, 2.836, 4.95], [9.826, 4.01, 4.581], [10.453, 3.299, 9.19], [5.082, 8.716, 0.332], [10.224, 8.415, 10.902], [10.436, 6.483, 5.788], [6.395, 10.896, 10.256], [3.54, 10.71, 8.583], [3.581, 9.52, 2.664], [4.444, 2.481, 4.193], [5.421, 1.843, 7.659], [2.221, 1.174, 3.491], [3.247, 3.131, 1.971], [1.456, 9.027, 8.469], [1.808, 7.83, 4.918], [9.657, 1.195, 3.562], [5.046, 2.916, 10.696], [10.672, 1.421, 6.209], [2.547, 4.605, 9.239], [0.83, 5.093, 0.729], [8.759, 3.54, 7.094], [2.311, 10.539, 5.963], [5.222, 7.501, 8.383], [2.945, 2.311, 7.094], [2.537, 6.541, 7.325], [0.967, 4.449, 7.129], [7.796, 3.018, 9.554], [5.609, 7.074, 2.601], [8.666, 5.402, 8.777], [4.869, 0.017, 5.539], [9.017, 3.083, 1.657], [8.427, 5.7, 0.852], [7.652, 5.596, 3.931], [3.074, 7.083, 10.616], [1.404, 7.576, 1.689]], "Si": [[3.815, 2.305, 0.67], [2.947, 2.616, 3.536], [9.777, 1.65, 1.939], [1.967, 10.449, 9.093], [1.645, 5.502, 8.205], [8.952, 3.818, 8.686], [1.484, 5.943, 1.932]]}}, "run_times": ["melt and quench on the learned potential PET-MAD-S 1.6 (with VASP's single points, to correct its pressure), 6 runs (99 to 101 atoms): 2,936 to 4,697 s each on 16 vCPUs (AMD EPYC, Intel Xeon).", "r²SCAN+rVV10 relaxation in VASP, 6 runs (99 to 101 atoms): 928 to 4,475 s each on 16 vCPUs (AMD EPYC, Intel Xeon).", "r²SCAN response to a field in VASP, 4 runs (99 to 101 atoms): 1,602 to 3,249 s each on 16 vCPUs (AMD EPYC, Intel Xeon).", "r²SCAN+rVV10 force constants in VASP, 4 runs (99 to 101 atoms): 1,050 to 2,472 s each on 16 vCPUs (AMD EPYC, Intel Xeon).", "r²SCAN+rVV10 elastic constants in VASP, 5 runs (99 to 101 atoms): 2,013 to 3,656 s each on 16 vCPUs (AMD EPYC, Intel Xeon).", "HSE06 levels in VASP, 4 runs (99 to 101 atoms): 203 to 335 s each on 16 vCPUs (AMD EPYC).", "r²SCAN optical spectrum in VASP, 4 runs (99 to 101 atoms): 1,467 to 1,916 s each on 16 vCPUs (AMD EPYC, Intel Xeon).", "r²SCAN+rVV10 elastic constants in VASP, with no result: 2,350 s on 16 vCPUs (AMD EPYC)."]}